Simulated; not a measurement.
{"formula": "InAl3P4", "space_group": "P-43m", "property": "a dopant's or impurity's charge states, levels and formation energy", "of": {"defect": "C on P's site"}, "series": ["Guests on P's site in InAl3P4 (P-43m)", "C on P's site in different crystals"], "results": {"r²SCAN": {"method": {"name": "r²SCAN supercell at one k-point, searched from several starting structures in PBEsol, corrected for its size, and set against HSE06's band edges, with the energies of the states that are stable or nearly so from a larger supercell of 96 atoms", "program": "VASP 6.6.1 for the supercells and the alignment of the band edges, and our DFT code for the host's permittivities, gap in HSE06 and competing phases, with our own scripts for the search, the relaxations and the size correction", "known_error": "As it's run here, 23 levels of single acceptors were 0.20 eV from measured ones on average, or 48% of their mean depth, and mostly too deep. It gave no value for 1 more, which may be the harder ones. The tests of the method as it's run here weren't blind: the calculation, and our rules for which values count, were refined after results on those cases had been seen, though nothing was fitted to them. With earlier builds and no larger supercell, a blind test missed our pass mark on 15 acceptors, whose depths were 0.20 eV from measured ones on average (75% of the mean depth), and mostly too large. Formation energies were checked only for 8 interstitial 3d metals in Si, and were 0.43 eV (16%) from measured ones on average, and mostly too low.", "formation_energies": "They are VASP's, all lowered by 0.01 eV, which is our DFT code's difference from it on single points at a charge of −1, each with its own elements. That is because VASP's PAW files here are lighter."}, "values": {"host_band_gap_in_HSE06_eV": 2.4, "stable_charges": [0, -1], "transition_levels": [{"charges": "0/-1", "rests_on": "a hydrogen-like model with r²SCAN's band mass", "above_valence_band_eV": 0.14, "below_conduction_band_eV": 2.26, "kind": "shallow acceptor"}], "formation_energy_with_fermi_level_at_valence_band_top_eV": {"0": 2.65, "-1": 2.79}, "formation_energy_with_fermi_level_in_mid_gap_eV": 1.59, "growth_for_these_energies": {"favours_the_defect": "most", "chemical_potentials_from_elements_at_0_K_eV": {"C": 0.0, "P": -0.76}, "in_equilibrium_with": ["the phases into which the crystal would decompose, in its place", "elemental C", "elemental In", "solid InP from the Materials Project"]}}, "bader_charges": {"method": "Bader's partition of r²SCAN's density in our DFT code, on VASP's structures and spins, in units of e. They are usually much smaller than formal charges.", "by_the_cell's_charge": {"−1": {"guest": -2.55, "atom_that_it_replaces": -1.89, "nearest_neighbours": [{"element": "In", "count": 1, "mean_charge": 1.02, "in_the_perfect_crystal": 0.95}, {"element": "Al", "count": 3, "mean_charge": 2.23, "in_the_perfect_crystal": 2.2}]}}}, "second_code": {"method": "Our DFT code repeated the stable states in r²SCAN as single points on VASP's structures and spins, with its own PAW files and its own energies of the elements. It then searched each for a lower electronic state, with the spin free and the atoms held. The structures, the band edges, any change in a larger supercell and any hydrogen-like estimate are taken from the first calculation, so those aren't checked.", "formation_energy_from_the_elements_in_mid_gap": {"VASP_eV": 2.36, "dft_eV": 2.35, "difference_as_percent": -0.3}, "search_by_charge": {"−1": "It found no state more than 0.05 eV lower."}}}, "HSE06": {"method": {"name": "HSE06 supercell at one k-point, with the atoms relaxed from where r²SCAN left them after a search in PBEsol, and corrected for its size, with r²SCAN's changes of energy in a larger supercell of 96 atoms", "program": "Our DFT code, after the semilocal runs in VASP 6.6.1, with our own scripts for the search, the relaxations and the size correction", "known_error": "As it's run here, 22 levels of single acceptors were 0.12 eV from measured ones on average, or 29% of their mean depth. It gave no value for 2 more, which may be the harder ones. The tests of the method as it's run here weren't blind: the calculation, and our rules for which values count, were refined after results on those cases had been seen, though nothing was fitted to them."}, "values": {"host_band_gap_eV": 2.4, "stable_charges": [0, -1], "transition_levels": [{"charges": "0/-1", "rests_on": "a hydrogen-like model with r²SCAN's band mass", "above_valence_band_eV": 0.14, "below_conduction_band_eV": 2.26, "kind": "shallow acceptor"}]}}, "DD-RSH-CAM": {"method": {"name": "DD-RSH-CAM supercell at one k-point, with the atoms relaxed from where r²SCAN left them after a search in PBEsol, and corrected for its size, with r²SCAN's changes of energy in a larger supercell of 96 atoms", "program": "Our DFT code, after the semilocal runs in VASP 6.6.1, with our own scripts for the search, the relaxations and the size correction", "known_error": "As it's run here, 20 levels of single acceptors were 0.53 eV from measured ones on average, or 122% of their mean depth, and mostly too deep. We count that as a miss. It gave no value for 4 more, which may be the harder ones. The tests of the method as it's run here weren't blind: the calculation, and our rules for which values count, were refined after results on those cases had been seen, though nothing was fitted to them."}, "values": {"host_band_gap_eV": 2.55, "stable_charges": [0, -1], "transition_levels": [{"charges": "0/-1", "rests_on": "a hydrogen-like model with r²SCAN's band mass", "above_valence_band_eV": 0.14, "below_conduction_band_eV": 2.41, "kind": "shallow acceptor"}]}}}, "agreement": "The functionals r²SCAN, HSE06 and DD-RSH-CAM agree that this defect can turn negative (an acceptor level), and that it is stable at a charge of 0 and −1. A level counts here however deep it is, and needn't dope the crystal. The one level that can be compared is (0/−1): r²SCAN, HSE06 and DD-RSH-CAM make it shallow by the same hydrogen-like model, and differ by 1% of the gap. These results aren't independent: the hybrids start from r²SCAN's structures and spins, or from each other's, and try no other charge, and r²SCAN takes HSE06's band edges.", "formation_energy_from_the_elements_in_mid_gap": {"about": "The guest comes from its element at 0 K, and any atom that it replaces returns to its own, so no compound limits their chemical potentials. The Fermi level is in the middle of HSE06's gap, and each method has its own lowest charge there. The elements have r²SCAN's structures and magnetic orders in each method, but for weak moments and moves worth under 0.05 eV, and any change that r²SCAN found in a larger supercell is added in each. Unless it's noted otherwise, the r²SCAN and rev-vdW-DF2 values are VASP's, shifted by our DFT code's difference from it on single points in r²SCAN. The HSE06 value comes from the same code and supercells as its levels, with no dispersion forces. The rev-vdW-DF2 value comes from single points in VASP on r²SCAN's structures and spins, at each charge within 0.5 eV of the lowest in r²SCAN. HSE06's and rev-vdW-DF2's formation energies haven't been checked against measurements.", "r²SCAN": {"program": "VASP, shifted towards our DFT code", "charge": -1, "energy_eV": 2.35}, "HSE06": {"program": "our DFT code", "charge": -1, "energy_eV": 2.48, "by_charge_with_fermi_level_at_valence_band_top_eV": {"−1": 3.68}}, "rev-vdW-DF2": {"program": "VASP, shifted towards our DFT code", "charge": -1, "energy_eV": 2.02}, "agreement": {"on_the_sign": "they agree", "spread_eV": 0.46, "spread_as_percent_of_the_mean_size": 20}}, "explaining_quantities": {"about": "These are for the first supercell, and the charges that came out stable, except those whose energy is only an estimate. Each functional relaxes from the last one's structure, and stops once it's predicted to gain under 8 meV more (16 in r²SCAN, after its first step), so distances may be a few hundredths of an Å off its own minimum, or still the last one's. One k-point can split bonds that should be equal, by as much as 6% for a soft centre in a narrow gap, and so a splitting of that size doesn't show a real distortion. A guest's move off its site may be false too. Orbitals are Kohn–Sham ones at the supercell's one k-point, which misses the band edges, and count from that functional's own valence-band top with no correction for the cell's charge, so they aren't transition levels. The nearest atoms needn't all be bonded.", "host_band_edges_on_r²SCAN's_structure_with_the_mean_potentials_aligned": {"r²SCAN": {"valence_band_top_eV": 0.0, "conduction_band_bottom_eV": 2.06}, "HSE06": {"valence_band_top_eV": -0.28, "conduction_band_bottom_eV": 2.12}}, "host_static_permittivity_in_r²SCAN_principal_values": [10.2, 10.2, 10.2], "r²SCAN": {"moments_and_shares": "within VASP's atomic spheres", "nearest_atoms_of_the_replaced_atom_Å": {"Al": [2.38, 2.38, 2.38], "In": [2.52]}, "by_charge": {"-1": {"no_atom_moved_in_this_functional": true, "nearest_atoms_Å": {"Al": [2.01, 2.01, 2.01], "In": [2.23]}, "guest_off_its_site_Å": 0.03, "largest_move_of_a_host_atom_Å": 0.37, "the_cell's_moment_μB": 0, "highest_filled_orbital": {"eV": -0.27, "percent_on_the_guest": 4}, "lowest_empty_orbital": {"eV": 2.52, "percent_on_the_guest": 0}}}}, "HSE06": {"moments_and_shares": "Hirshfeld's and Voronoi's, in our DFT code", "nearest_atoms_of_the_replaced_atom_Å": {"Al": [2.38, 2.38, 2.38], "In": [2.52]}, "by_charge": {"-1": {"nearest_atoms_Å": {"Al": [2.01, 2.01, 2.01], "In": [2.23]}, "guest_off_its_site_Å": 0.03, "largest_move_of_a_host_atom_Å": 0.37, "the_cell's_moment_μB": 0, "highest_filled_orbital": {"eV": -0.31, "percent_on_the_guest": 3}, "lowest_empty_orbital": {"eV": 2.89, "percent_on_the_guest": 1}}}}, "DD-RSH-CAM": {"moments_and_shares": "Hirshfeld's and Voronoi's, in our DFT code", "nearest_atoms_of_the_replaced_atom_Å": {"Al": [2.38, 2.38, 2.38], "In": [2.52]}, "by_charge": {"-1": {"no_atom_moved_in_this_functional": true, "nearest_atoms_Å": {"Al": [2.01, 2.01, 2.01], "In": [2.23]}, "guest_off_its_site_Å": 0.03, "largest_move_of_a_host_atom_Å": 0.37, "the_cell's_moment_μB": 0, "highest_filled_orbital": {"eV": -0.3, "percent_on_the_guest": 3}, "lowest_empty_orbital": {"eV": 3.06, "percent_on_the_guest": 1}}}}}, "structure": {"host": {"relaxed_in": "r²SCAN", "relaxed_by": "our DFT code", "cell": {"a": 5.579}, "sites": [["In", "1a", 0, 0, 0], ["Al", "3c", 0, 0.5, 0.5], ["P", "4e", 0.261, 0.261, 0.261]], "starting_structure": "an ordered model of a disordered alloy, made by putting other elements into a structure from the Materials Project or the Crystallography Open Database and relaxing it with the learned potential PET-OMat"}, "defect_in_r²SCAN": {"supercell_vectors_Å": [[-5.579, -5.579, 5.579], [-5.579, 5.579, 5.579], [-5.579, 0.0, -11.159]], "the_16_nearest_atoms_from_the_guest_by_charge_Å": {"-1": [["Al", 1.11, -1.24, 1.11], ["Al", -1.24, 1.11, 1.12], ["Al", 1.12, 1.11, -1.24], ["In", -1.29, -1.3, -1.28], ["P", 2.6, -0.02, 2.6], ["P", -0.03, 2.61, 2.6], ["P", 2.6, 2.61, -0.03], ["P", -0.01, -2.86, 2.58], ["P", 0.01, 2.58, -2.86], ["P", 2.58, -2.86, 0.0], ["P", -2.86, 2.59, 0.01], ["P", 2.58, 0.01, -2.88], ["P", -2.87, 0.01, 2.6], ["P", -2.88, -0.04, -2.88], ["P", -0.04, -2.88, -2.88], ["P", -2.88, -2.88, -0.04]]}}}, "notes": {"on all the methods": ["Charges from +1 to −1 were calculated, in a supercell of 48 atoms whose images lie 9.7 Å apart. There, at one mean-value k-point, away from Γ, VASP relaxed 17 defect structures with PBEsol, and then, with r²SCAN, the best at each charge that the defect held. A relaxation stops, often at its first step in the second functional, once it is predicted to gain under 4 meV more in the first or 8 meV in the second (16 after its first step), and that gain is counted. One that runs out of steps may have up to 50 meV left. The size correction (after Kumagai and Oba) uses a static permittivity of 10.2. Of the structures in PBEsol, 4 began from random distortions, at a charge of −1. Where PBEsol left other forms near the best there, the lowest few were relaxed in r²SCAN too. That stage found no clearly lower state that is counted.", "At a charge of −1, it has 3 Al at 2.01 Å and 1 In at 2.23 Å, where P had 3 Al at 2.38 Å and 1 In at 2.52 Å.", "Only the nearest neighbours are listed, so longer bonds may be left out.", "Every value leaves out spin–orbit coupling, which in r²SCAN narrows the host's gap by 0.04 eV (2%).", "The host was relaxed with its symmetry kept. On a coarser k-mesh that both codes took, VASP's gap with the supercell's PAW files differs from our DFT code's in HSE06 by +0.001 eV (+0.1%), and in DD-RSH-CAM by +0.004 eV (+0.1%).", "DD-RSH-CAM's share of exact exchange comes from the electronic permittivity in r²SCAN, and wasn't made self-consistent. Fitted to the screening in the random-phase approximation on r²SCAN's bands, its inverse range is 1.23 Å⁻¹.", "The search can still miss a lower structure. In 91 settled defects of a random sample, twelve further random starting structures at each charge that they held lowered the least energy at some Fermi level by over 0.1 eV in 11, in r²SCAN's first supercell. The median of those falls was 0.4 eV (17% of the gap), and the largest 1.9 eV. Counting unstable charges too, 27 of 424 states fell by over 0.1 eV. This record's values include no such further random structures.", "To scale any error here, 0.1 eV is 4.2% of this crystal's gap in HSE06. The tests and other runs of ours that the methods' notes cite mostly used earlier builds of the programs."], "on r²SCAN": ["Aligned by the mean electrostatic potential, HSE06's valence-band top lies 0.28 eV below r²SCAN's, and its conduction-band bottom 0.06 eV above r²SCAN's, whose gap is 2.06 eV with the supercell's settings. Unless it is said below, a deep level stays put while those edges move, so its depth changes by that edge's shift.", "With r²SCAN, VASP also relaxed the states that are stable or nearly so in a larger supercell, of 96 atoms whose images lie 13.7 Å apart, and corrected them likewise. That changed their energies by −0.03 eV at −1. The results include those changes, while the structures are the first cell's. Any other charge takes the change of the nearest one that was repeated. Counting from the valence-band top, the first cell alone gave (0/−1) shallow, about 0.14 eV from the valence-band top by a hydrogen-like model.", "The level (0/−1) is shallow: no deeper state of its hole was found by a search that began in PBEsol, and a hydrogen-like model with a calculated band mass of 1.1 free-electron masses binds it by roughly 0.14 eV.", "These energies put the crystal 12 meV per atom above its competing phases of other formulas, which is within the functional's error, so it is taken as level with them, which narrows the chemical potentials' range or fixes them.", "With the Fermi level at the valence-band top, the formation energy is 3.70 eV at a charge of +1. By these runs that charge is never stable, and in a larger cell the defect may not keep it.", "HSE06 often makes so wide a gap too narrow, by a few tenths of an eV or, in the widest, by over 2 eV, so levels may lie further from one edge or both than is given, and one just inside the true gap may be missed. The edges' error also passes into the formation energies of charged states, and of those with a shallow or localised carrier.", "The chemical potentials rest on energies at 0 K in r²SCAN, by our DFT code, of the elements, the host and any competing phases, each relaxed within its symmetry and searched for lower magnetic states in small cells. Those phases were picked from lists of known and predicted crystals by earlier calculations and learned potentials' estimates, so one may have been missed. Unmeasured cells that seem to be only the host with a little of the guest weren't counted."], "on HSE06": ["Our DFT code then relaxed the perfect cell and three of the defect's structures in HSE06, on the same lattice. The perfect cell's atoms moved by up to 0.01 Å, which gained 0.00 eV, and the defect's structures were given the same moves beforehand. The valence-band top and the gap of 2.40 eV are HSE06's by our DFT code for the crystal's own cell, whose atoms were relaxed likewise, but on a k-mesh and with its symmetry kept. That hardly changed the gap.", "At each structure's end our DFT code searched for a lower electronic state, with the net spin free. The atoms were held in that search, so it can miss a state that is lower only once they have moved. For the states that count it found none more than 0.03 eV lower.", "With r²SCAN, VASP also relaxed the states that are stable or nearly so in a larger supercell, of 96 atoms whose images lie 13.7 Å apart, and corrected them likewise. That changed their energies by −0.03 eV at −1. HSE06 wasn't run in that cell, and its energies at those charges are given the same changes. Any other charge takes the change of the nearest one that was repeated.", "As the Fermi level rises through the gap, the defect's charge goes from 0 to −1. (0/−1) is shallow: no deeper state of its hole was found, and a hydrogen-like model with a calculated band mass of 1.1 free-electron masses binds it by roughly 0.14 eV. No positive state was found to be stable in the gap (though the crossing (+1/−1) lies only 0.44 eV inside the valence band).", "Counting from the valence-band top, the study from r²SCAN's energies, in the same gap, has (0/−1) shallow, about 0.14 eV from the valence-band top by a hydrogen-like model.", "In HSE06 some of the charge is in a band at a charge of 0, so that state is left out.", "The defect's own relaxation in HSE06 gained 0.01 eV at +1 and 0.00 eV at −1.", "These further numbers aren't settled. A state at a charge of 0 isn't counted, since some of the charge is in a band. If it is counted, then by HSE06's own states, at +1, 0 and −1, (0/−1) lies 0.06 eV inside the valence band. The energy of so spread a hole depends on the cell. At its one k-point, the perfect crystal's highest filled level lies 0.45 eV below the valence-band top, and the hole gains up to 0.13 eV by exchange with itself.", "A shallow level's depth isn't the hybrid's own, since the model takes the mass and permittivity that the study in r²SCAN used. HSE06 often makes so wide a gap too narrow, by a few tenths of an eV or, in the widest, by over 2 eV, so levels may lie further from one edge or both than is given, and one just inside the true gap may be missed."], "on DD-RSH-CAM": ["Our DFT code then relaxed the perfect cell and three of the defect's structures in DD-RSH-CAM, on the same lattice. The perfect cell's atoms hardly moved. The valence-band top and the gap of 2.55 eV are DD-RSH-CAM's by our DFT code for the crystal's own cell, whose atoms were relaxed likewise, but on a k-mesh and with its symmetry kept. That hardly changed the gap. DD-RSH-CAM's share of exact exchange falls from 100% at short range to 13% at long range, which is the inverse of the crystal's electronic permittivity, and is half way between at 0.4 Å.", "At each structure's end our DFT code searched for a lower electronic state, with the net spin free. The atoms were held in that search, so it can miss a state that is lower only once they have moved. For the states that count it found none more than 0.03 eV lower.", "With r²SCAN, VASP also relaxed the states that are stable or nearly so in a larger supercell, of 96 atoms whose images lie 13.7 Å apart, and corrected them likewise. That changed their energies by −0.03 eV at −1. DD-RSH-CAM wasn't run in that cell, and its energies at those charges are given the same changes. Any other charge takes the change of the nearest one that was repeated.", "As the Fermi level rises through the gap, the defect's charge goes from 0 to −1. (0/−1) is shallow: no deeper state of its hole was found, and a hydrogen-like model with a calculated band mass of 1.1 free-electron masses binds it by roughly 0.14 eV. No positive state was found to be stable in the gap (though the crossing (+1/−1) lies only 0.35 eV inside the valence band).", "Counting from the valence-band top, the study from r²SCAN's energies, in HSE06's gap of 2.4 eV, has (0/−1) shallow, about 0.14 eV from the valence-band top by a hydrogen-like model.", "In DD-RSH-CAM some of the charge is in a band at a charge of 0, so that state is left out.", "The defect's own relaxation in DD-RSH-CAM gained 0.01 eV at +1 and 0.00 eV at −1.", "These further numbers aren't settled. A state at a charge of 0 isn't counted, since some of the charge is in a band. If it is counted, then by DD-RSH-CAM's own states, at +1, 0 and −1, (0/−1) lies 0.06 eV above the valence-band top. The energy of so spread a hole depends on the cell. At its one k-point, the perfect crystal's highest filled level lies 0.45 eV below the valence-band top, and the hole gains up to 0.23 eV by exchange with itself.", "A shallow level's depth isn't the hybrid's own, since the model takes the mass and permittivity that the study in r²SCAN used."]}, "run_times": ["HSE06 single point, with a search for lower states, in our DFT code (48 atoms): 119 s on 8 vCPUs (Intel Xeon).", "HSE06 relaxation, with a search for lower states, in our DFT code, 4 runs (48 atoms): 158 to 194 s each on 8 vCPUs (AMD EPYC, Intel Xeon).", "HSE06 band edges of the host in our DFT code, 2 runs (8 atoms): 9 to 11 s each on 16 vCPUs (AMD EPYC).", "HSE06 relaxation of the host's own cell in our DFT code (8 atoms): 13 s on 8 vCPUs (AMD EPYC).", "DD-RSH-CAM single point, with a search for lower states, in our DFT code (48 atoms): 401 s on 8 vCPUs (Intel Xeon).", "DD-RSH-CAM relaxation, with a search for lower states, in our DFT code, 4 runs (48 atoms): 120 to 426 s each on 8 vCPUs (AMD EPYC, Intel Xeon).", "DD-RSH-CAM band edges of the host in our DFT code, 2 runs (8 atoms): 11 to 13 s each on 16 vCPUs (AMD EPYC).", "DD-RSH-CAM relaxation of the host's own cell in our DFT code (8 atoms): 36 s on 8 vCPUs (Intel Xeon).", "HSE06 single point of a reference in our DFT code, 2 runs (4 atoms): 16 s each on 8 vCPUs (AMD EPYC).", "r²SCAN single point, with a search for lower states, in our DFT code, 2 runs (48 atoms): 22 to 48 s each on 8 vCPUs (AMD EPYC, Intel Xeon).", "r²SCAN single point of a reference in our DFT code, 2 runs (4 atoms): 3 to 4 s each on 8 vCPUs (AMD EPYC)."]}